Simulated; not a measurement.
{"formula": "C8H8BrNO2", "space_group": "P2_1/c", "property": "Bader charges", "method": {"name": "r²SCAN+rVV10, with Bader's analysis of the density", "program": "our DFT code", "known_error": "In our tests on over 100 crystals, our DFT code's and VASP's mean charges of an element differed by 0.01 e in the median, and by about 0.3 e at most, in perchlorates, where our DFT code's match a calculation with all the electrons."}, "notes": ["Sites are numbered by element in the order of the structure's list, and are given only where an element's atoms differ by 0.05 e or more.", "A Bader charge is not an oxidation state: in a salt it's usually smaller, and in an alloy it also counts how the atoms share the space.", "Our own script averages the atoms' charges, and gives any maximum of the density on a bond between two like atoms of a non-metal or metalloid to those atoms.", "The remaining notes are on the crystal's structure and ground state.", "In a crystal of molecules, the gap in r²SCAN+rVV10 was typically 35 to 45% narrower than by G₀W₀ in our tests."], "structure": {"cell": {"a": 18.258, "b": 3.91, "c": 12.216, "beta": 109.52}, "sites": [["C", "4e", 0.0657, 0.224, 0.4182], ["C", "4e", 0.1342, 0.0451, 0.2971], ["C", "4e", 0.2037, 0.6346, 0.7868], ["C", "4e", 0.2024, 0.7351, 0.6771], ["C", "4e", 0.267, 0.598, 0.167], ["C", "4e", 0.3273, 0.6578, 0.3759], ["C", "4e", 0.3293, 0.5476, 0.2677], ["C", "4e", 0.3946, 0.6108, 0.4848], ["H", "4e", 0.0139, 0.0831, 0.3679], ["H", "4e", 0.0609, 0.0138, 0.8869], ["H", "4e", 0.0741, 0.2159, 0.5106], ["H", "4e", 0.152, 0.6856, 0.6015], ["H", "4e", 0.2678, 0.517, 0.0825], ["H", "4e", 0.3809, 0.7155, 0.5581], ["H", "4e", 0.4091, 0.1597, 1.0012], ["H", "4e", 0.4465, 0.7368, 0.4785], ["O", "4e", 0.0829, 0.1592, 0.2137], ["O", "4e", 0.134, 0.0642, 0.406], ["N", "4e", 0.2642, 0.6873, 0.8836], ["Br", "4e", 0.4206, 0.3317, 0.2601]], "relaxed_in": "r²SCAN+rVV10", "starting_structure": "a measured one from the Crystallography Open Database"}, "values": {"mean_charges_e": {"C": 0.39, "H": 0.08, "O": -1.19, "N": -1.26, "Br": -0.07}, "charges_of_unlike_sites_e": {"C1": 0.39, "C2": 1.65, "C3": 0.57, "C4": 0.0, "C5": 0.01, "C6": 0.63, "C7": -0.12, "C8": -0.02, "H1": 0.09, "H2": 0.07, "H3": 0.07, "H4": 0.1, "H5": 0.14, "H6": 0.05, "H7": 0.04, "H8": 0.03, "O1": -1.23, "O2": -1.14}, "mean_basin_volumes_Å3": {"C": 9.1, "H": 6.2, "O": 15.9, "N": 16.1, "Br": 32.6}}, "ground_state": {"method": "r²SCAN+rVV10", "program": "our DFT code", "energy_above_hull_meV_per_atom": 284, "magnetic_order": "none"}, "notes_on_the_results": {"notes": ["The remaining notes are on the crystal's structure and ground state.", "Its volume ends 8% smaller than in the measured structure from which it began. The calculation leaves out thermal and zero-point expansion."]}, "run_times": {"this_property": ["Our DFT code, r²SCAN+rVV10 single point with Bader charges (80 atoms, 48 k-points): 77 s on 16 vCPUs (Intel Xeon)."]}}